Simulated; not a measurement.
{"reaction": "SeH(NMe2) → Se + HNMe2", "what": "Reductive elimination of H–NMe2 from (dimethylamido)hydridoselenium, in the gas", "ligands": {"NMe2": "dimethylamido"}, "about": "Each species is calculated as one uncharged molecule in vacuum, in its lowest form found, whatever its form in a real solid, liquid or vapour. Molecules are chosen to fill series, and some have never been made.", "series": ["Reductive elimination of H–NMe2 from MH(NMe2), in the gas", "Reductive elimination of H–X from SeHX, in the gas"], "method": {"program": "The DFT code, in Gaussian basis sets, with all electrons and scalar relativity (X2C).", "structures": "Shapes, conformers and spins were searched with the learned potential OrbMol-v2. The lowest few of each spin were then relaxed in PBE0-D3(BJ), which also gave the harmonic vibrations. That used x2c-TZVPPall on C and H, and the energies' basis on other atoms.", "energies": "Single points on those structures, each with a search for lower electronic states, in x2c-TZVPPall (quadruple zeta from K on) with added diffuse functions, and with no counterpoise correction. Open shells are unrestricted, and so is a singlet where that lowers it. Each species has the spin that is lowest in ωB97M-V, which is the main method. ωB97M(2) is a double hybrid.", "CCSD(T)": "On restricted Hartree–Fock orbitals, in x2c-TZVPPall, plus MP2's change on going to x2c-QZVPPall with added diffuse functions. Hf to Hg instead have cc-pwCVTZ-PP and cc-pwCVQZ-PP, with core potentials. The valence is correlated, with any shells just under it, and the rest is frozen. It isn't extrapolated to a complete basis.", "thermal_terms": "An ideal gas at 1 bar, of rigid rotors with PBE0-D3(BJ)'s unscaled harmonic vibrations. The entropy of modes under about 100 cm⁻¹ is damped by Grimme's formula. Only one conformer counts, so entropies and free energies of floppy molecules are rough. All the methods share these terms, and the spin–orbit shift.", "charges_and_bond_orders": "Intrinsic charges and spin populations come from the DFT code's own form of intrinsic atomic orbitals, and bond orders are Wiberg–Mayer indices in similar orbitals.", "spin_orbit_coupling": "Only degenerate radicals' first-order lowering is counted, from their PBE0 orbitals, or for a free atom from the DFT code's built-in PBE atom."}, "check_against_measurements": "This reaction counts as unchecked, as the check had too few cases like it. On 16 measured enthalpies of reductive elimination (of H2, CH4, SiH4 or a halogen, mostly from groups 13 and 14), ωB97M-V is off by a mean of 11 kJ/mol (3.7%), and passes the marks that were set beforehand.", "check_of_the_search": "Of 139 random reactions that were searched again, with 2.5 times the effort and other random starts, 0 of 263 species and 2 of 32 saddles came out over 4 kJ/mol lower. The largest fall in a barrier was 41 kJ/mol (13%). The reaction enthalpies moved by a mean of 0.1 kJ/mol (0.04%). That leaves out 1 whose repeat hadn't ended.", "products_less_reactants": {"enthalpy_at_298_K_kJ_per_mol": {"ωB97M-V": 120.8, "PBE0-D3(BJ)": 131.5, "r²SCAN-D4": 133.8, "ωB97M(2)": 131.8, "CCSD(T)": 124.4}, "agreement": "The 5 values agree on its sign. They span 13 kJ/mol, or 11% of ωB97M-V's.", "its_parts_kJ_per_mol": {"ωB97M-V electronic energy": 123.4, "spin–orbit shift": -12.1, "PBE0-D3(BJ) zero-point energy": 7.0, "heating to 298 K": 2.5}, "PBE0-D3(BJ)_entropy_at_298_K_J_per_mol_K": 129, "ωB97M-V_Gibbs_energy_at_1_bar_kJ_per_mol": {"298 K": 82, "500 K": 57, "700 K": 32}, "D3(BJ)_dispersion's_part_of_PBE0's_value_kJ_per_mol": 8.6}, "barrier": {"path": "One step, in the reactant's spin, in which a hydrogen moves from the centre to the ligand, which leaves. No other mechanism was searched, and one may be faster. No saddle in the product's spin was searched, nor the crossing to it, so the real rate may be higher or lower by powers of ten.", "search": "It's the lowest found in 16 tries with the learned potential OrbMol-v2, refined in PBE0-D3(BJ). It was followed downhill to both sides in PBE0-D3(BJ) too.", "check_against_measurements": "This reaction counts as unchecked, as the check had too few cases like it. A check on 9 measured activation energies (of β-hydride elimination from alkyls of B, Al and Ga, and of the decay of SiH4, Si2H6 and GeH4) missed its marks, as only 5 gave a saddle in PBE0. With ωB97M-V added for such saddles, 9 of the same cases give one, and ωB97M-V is off by a mean of 10 kJ/mol (6.3%), and most on Si2H6, whose saddle lies under its products. Its changes between like molecules are 83% off, and too few are clear for a verdict.", "notes": ["The saddle is a singlet, and leads to products of that spin or to their complex. Reaching the triplet product needs a change of spin, and a saddle in that spin may lie lower."], "from_the_separate_reactants_to_the_saddle_without_tunnelling": {"enthalpy_at_298_K_kJ_per_mol": {"ωB97M-V": 141.5, "PBE0-D3(BJ)": 133.5, "r²SCAN-D4": 127.1, "ωB97M(2)": 139.0, "CCSD(T)": 135.0}, "agreement": "The 5 values agree on its sign. They span 14 kJ/mol, or 10% of ωB97M-V's.", "its_parts_kJ_per_mol": {"ωB97M-V electronic energy": 147.3, "spin–orbit shift": 0.0, "PBE0-D3(BJ) zero-point energy": -5.1, "heating to 298 K": -0.7}, "PBE0-D3(BJ)_entropy_at_298_K_J_per_mol_K": -3, "ωB97M-V_Gibbs_energy_at_1_bar_kJ_per_mol": {"298 K": 143, "500 K": 143, "700 K": 145}, "D3(BJ)_dispersion's_part_of_PBE0's_value_kJ_per_mol": -0.1}, "saddle_in_PBE0-D3(BJ)": {"imaginary_wavenumber_cm⁻¹": 1482, "breaking": [{"bond": "Se–H", "length_Å": 1.569, "order": 0.64}, {"bond": "Se–N", "length_Å": 1.986, "order": 0.95}], "forming": [{"bond": "N–H", "length_Å": 1.433, "order": 0.28}], "moving_hydrogen's_intrinsic_charge_e": 0.23, "centre's_intrinsic_charge_e": -0.19, "atoms_Å": "Se 0.000 0.000 0.000; H 0.694 0.176 -1.396; C 2.315 1.659 -0.161; N 1.063 1.448 -0.847; C 0.272 2.637 -1.053; H 2.860 0.720 -0.096; H 2.159 2.042 0.857; H 2.913 2.380 -0.727; H 0.862 3.361 -1.623; H -0.624 2.387 -1.618; H -0.033 3.091 -0.101"}}, "rates": {"method": "Transition-state theory for this one path, with no tunnelling or recrossing. It's capped where the step or its reverse would outrun the collisions of hard spheres 5 Å across. No saddle in the product's spin was searched, nor the crossing to it, so the real rate may be higher or lower by powers of ten. It's the forward rate alone, in the high-pressure limit, so a small molecule at a reactor's pressure can be far slower, and a surface far faster. The rates aren't checked against measurements, and an error of 10 kJ/mol changes one 8-fold at 300 °C. The methods share their entropies, whose error can be tenfold too, and isn't in the spread.", "200 °C": {"log10_of_the_rate_per_s": {"ωB97M-V": -2.8, "PBE0-D3(BJ)": -1.9, "r²SCAN-D4": -1.2, "ωB97M(2)": -2.5, "CCSD(T)": -2.1}, "spread_across_methods_in_powers_of_ten": 1.6, "in_ωB97M-V": {"set_by": "the saddle", "ΔH_kJ_per_mol": 141, "log10_of_the_prefactor_of_exp(−ΔH/RT)_per_s": 12.7}}, "300 °C": {"log10_of_the_rate_per_s": {"ωB97M-V": 0.0, "PBE0-D3(BJ)": 0.7, "r²SCAN-D4": 1.3, "ωB97M(2)": 0.2, "CCSD(T)": 0.6}, "spread_across_methods_in_powers_of_ten": 1.3, "in_ωB97M-V": {"set_by": "the saddle", "ΔH_kJ_per_mol": 140, "log10_of_the_prefactor_of_exp(−ΔH/RT)_per_s": 12.7}}, "400 °C": {"log10_of_the_rate_per_s": {"ωB97M-V": 1.9, "PBE0-D3(BJ)": 2.6, "r²SCAN-D4": 3.0, "ωB97M(2)": 2.1, "CCSD(T)": 2.4}, "spread_across_methods_in_powers_of_ten": 1.1, "in_ωB97M-V": {"set_by": "the saddle", "ΔH_kJ_per_mol": 140, "log10_of_the_prefactor_of_exp(−ΔH/RT)_per_s": 12.8}}}, "species": [{"species": "SeH(NMe2)", "name": "(dimethylamido)hydridoselenium", "formula": "C2H7NSe", "spin": "singlet", "starts_relaxed": {"by the learned potential": 24, "by DFT, until clearly higher": 1}, "in_PBE0-D3(BJ)": {"bonds_to_the_centre": [{"ligand": "H", "count": 1, "distances_Å": {"Se–H": 1.487}, "bond_order": 0.94, "relaxed_force_constant_N_per_m": 302, "ligand's_intrinsic_charge_e": 0.02}, {"ligand": "NMe2", "count": 1, "distances_Å": {"Se–N": 1.839}, "bond_order": 0.97, "relaxed_force_constant_N_per_m": 288, "ligand's_intrinsic_charge_e": -0.17}], "angles_degrees": {"H–Se–N": [99]}, "centre's_charge_e": {"intrinsic": 0.14, "Bader": 0.45}, "dipole_moment_D": 1.41, "highest_filled_level_eV": -6.68, "orbital_gap_eV": 6.3, "zero_point_energy_kJ_per_mol": 236.0, "entropy_at_298_K_J_per_mol_K": 319, "strongest_harmonic_infrared_bands_[cm⁻¹,km/mol]": [[841, 33], [1484, 32], [2279, 60], [2967, 130], [3068, 70]], "atoms_Å": "Se 0.000 0.000 0.000; H 0.649 0.147 -1.331; C 1.862 1.828 0.890; N 0.439 1.640 0.706; C -0.175 2.753 0.013; H 2.279 0.991 1.447; H 2.025 2.745 1.465; H 2.407 1.922 -0.062; H 0.236 2.905 -0.998; H -1.249 2.593 -0.072; H -0.002 3.666 0.590"}}, {"species": "Se", "name": "selenium atom", "formula": "Se", "spin": "triplet", "⟨S²⟩_in_ωB97M-V": 2.003, "spins_tried": ["singlet", "triplet"], "electronic_energies_of_other_low_spins_over_this_one_kJ_per_mol": {"broken-symmetry singlet (a mixture of spins, with ⟨S²⟩ = 1.01 in ωB97M-V)": {"ωB97M-V": 37.3, "PBE0-D3(BJ)": 37.9, "r²SCAN-D4": 34.9, "ωB97M(2)": 42.4}}, "in_PBE0-D3(BJ)": {"centre's_intrinsic_spin_population": 2.0, "dipole_moment_D": 0.0, "highest_filled_level_eV": -6.86, "orbital_gap_eV": 2.66, "zero_point_energy_kJ_per_mol": 0.0, "entropy_at_298_K_J_per_mol_K": 177, "atoms_Å": "Se 0.000 0.000 0.000"}}, {"species": "HNMe2", "name": "dimethylamine", "formula": "C2H7N", "smiles": "CNC", "spin": "singlet"}], "run_times": ["search over shapes, conformers and spins, with the learned potential OrbMol-v2, 2 runs (10 to 11 atoms): 16 to 37 s each on 4 vCPUs (AMD EPYC, Intel Xeon).", "PBE0-D3(BJ) relaxations and vibrations, in the DFT code, 3 runs (1 to 11 atoms): 17 to 122 s each on 4 vCPUs (AMD EPYC).", "single points in four functionals, with PBE0's charges and bond orders, in the DFT code, 5 runs (1 to 11 atoms): 11 to 119 s each on 4 vCPUs (AMD EPYC).", "CCSD(T) in a triple-zeta basis, and MP2 in a quadruple-zeta one, in the DFT code, 2 runs (11 atoms): 25 to 35 s each on 16 vCPUs (AMD EPYC).", "CCSD(T) in a triple-zeta basis, and MP2 in a quadruple-zeta one, in the DFT code (1 atoms): 7 s on 4 vCPUs (AMD EPYC).", "CCSD(T) in a triple-zeta basis, and MP2 in a quadruple-zeta one, in the DFT code (10 atoms): 11 s on 8 vCPUs (AMD EPYC).", "search for the saddle point, with the learned potential OrbMol-v2 (11 atoms): 74 s on 4 vCPUs (Intel Xeon).", "PBE0-D3(BJ) saddle search and vibrations, in the DFT code (11 atoms): 217 s on 4 vCPUs (AMD EPYC)."]}